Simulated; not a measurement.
{"formula": "CsK2InCl6", "space_group": "R3", "property": "spin–orbit splittings at the band edges", "method": {"name": "r²SCAN with spin–orbit coupling", "program": "dft", "known_error": "In our tests on 11 semiconductors with no atom heavier than tellurium, r²SCAN's split-off energies were typically 5% under the measured ones (in Carrier and Wei, arXiv:cond-mat/0403409), while its gaps are usually too narrow, and its spin splittings have had only one test against measurement (Sakano et al., arXiv:1205.3005)."}, "notes": ["The bands, and so the gap, were made self-consistent with spin–orbit coupling, with no atom moved.", "Coordinates of k are in the reciprocal axes of the conventional cell.", "The remaining notes are on the crystal's structure and ground state.", "The gap of a halide in r²SCAN+rVV10 is typically 25 to 35% too narrow, by our tests."], "structure": {"cell": {"a": 7.666, "c": 19.747}, "sites": [["Cs", "3a", 0, 0, 0], ["K", "3a", 0, 0, 0.2011], ["K", "3a", 0, 0, 0.7208], ["In", "3a", 0, 0, 0.5167], ["Cl", "9b", 0.0656, 0.3827, 0.1129], ["Cl", "9b", 0.0823, 0.6867, 0.2626]], "relaxed_in": "r²SCAN+rVV10", "starting_structure": "a calculated one from the Alexandria database"}, "values": {"r²SCAN_gap_without_the_coupling_eV": 4.47, "r²SCAN_gap_with_the_coupling_eV": 4.46, "valence_top_at": "near k = (0.46, 0, 0.71)", "conduction_bottom_at": "Γ", "valence_spin_splitting_meV": 7, "valence_spin_splitting_coefficient_α_eV_Å": 0.09, "conduction_spin_splitting_meV": 0, "conduction_spin_splitting_coefficient_α_eV_Å": "under 0.05"}, "ground_state": {"method": "r²SCAN+rVV10", "program": "dft", "energy_above_hull_meV_per_atom": 67, "magnetic_order": "none"}, "notes_on_the_results": {"notes": ["Without the coupling, the valence edge at the zone-boundary point k = (0.5, 0, 0.5) has three levels within 112 meV. With it, the second pair of levels there lies 78 meV lower than the first, and the third 134 meV lower. The closest fit to one threefold level has a split-off energy of 58 meV. That doesn't count as a value, since without the coupling another level lies only 179 meV beyond them, and may be among those pairs.", "Without the coupling, the conduction edge isn't a threefold level that lies clear of the other bands, so it gets no split-off energy.", "Spins at the valence edge: the band's two branches lie 6.7 meV apart. The edge lies 0.077 Å⁻¹ from the zone-boundary point k = (0.5, 0, 0.5), where time reversal makes them meet, and 1.5 meV higher than the band there. Near that point they part by 2αk, with a linear coefficient α of 0.09 eV Å roughly along [1 −2 1], under 0.05 roughly along [0 3 1], and next to nothing at right angles to both. The edge was found in a direction in which α is under 0.05 eV Å. The spins keep mostly to one axis, roughly along [1 3 0]. Their component along it makes up 92% of their squared length, with each direction of k weighted by its splitting squared. The points that are equivalent to it, or nearly, have other axes, and over them all the share is 41%. Rashba's pattern makes up 67% of the spins' squared length, with the same weights.", "Spins at the conduction edge: the band's two branches lie within 1 meV of each other. Near Γ they have no splitting that is linear in k, or one with a coefficient under 0.05 eV Å. The fit gives about 0.017, which is too small to be resolved here."]}, "run_times": {"this_property": ["r²SCAN single point, 2 runs (10 atoms): 12 s (3×3×3 k-mesh) and 23 s (5×5×5 k-mesh) on 4 vCPUs (Intel Xeon).", "r²SCAN single point with band energies, 2 runs (10 atoms, 3×3×3 k-mesh): 26 s (bands at 29 k-points) and 31 s (bands at 51 k-points) on 4 vCPUs (Intel Xeon).", "r²SCAN+SOC single point with band energies (10 atoms, 3×3×3 k-mesh, with a search for the band edges over many further k-points): 29 s on 16 vCPUs (Intel Xeon).", "Together these used 14 vCPU-minutes."]}}